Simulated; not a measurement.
{"formula": "CaMgGe", "space_group": "Pnma", "property": "quasiparticle band gap", "method": {"name": "G₀W₀ from HSE06, without phonons or spin–orbit coupling, but for the values that name the coupling", "program": "dft"}, "notes": ["For the gap with spin–orbit coupling, each band edge is moved as the coupling moves it in r²SCAN.", "The DFT code gives the quasiparticle levels, and our own scripts extrapolate them in plane waves and k-points and interpolate them onto a denser mesh of k-points.", "Coordinates of k are in the reciprocal axes of the conventional cell."], "caution": "Some of these results are doubtful; see the notes after them.", "values": {"band_gap_eV": 0.57, "gap_type": "indirect", "valence_top_at": "Γ", "conduction_bottom_at": "zone-boundary point k = (0, 0.5, 0.5)", "least_direct_gap_eV": 0.69, "least_direct_gap_at": "Γ", "numerical_error_eV": 0.06, "quasiparticle_weight_at_valence_top": 0.76, "quasiparticle_weight_at_conduction_bottom": 0.77, "gap_between_the_same_states_in_HSE06_eV": 0.29, "gap_between_the_same_states_with_bare_exchange_eV": 4.2, "band_gap_with_spin_orbit_eV": 0.54, "least_direct_gap_with_spin_orbit_eV": 0.66}, "structure": {"cell": {"a": 7.5, "b": 4.439, "c": 8.33}, "sites": [["Ca", "4c", 0.0197, 0.25, 0.1805], ["Mg", "4c", 0.1428, 0.25, 0.5634], ["Ge", "4c", 0.2691, 0.25, 0.8856]], "relaxed_in": "r²SCAN", "starting_structure": "a calculated one from the Materials Project"}, "ground_state": {"method": "r²SCAN", "program": "dft", "energy_above_hull_meV_per_atom": 0, "band_gap_eV": 0.2, "magnetic_order": "none"}, "notes_on_the_results": {"notes": ["On 64 k-points, with the screening and the empty bands cut off at 100 eV, G₀W₀'s gap is an unconverged 0.42 eV. Extrapolating the mesh, from 24 and 64 points, changes that by +0.04 eV. Extrapolating the basis, by runs with harder PAW files and cutoffs of up to 260 eV on a coarser mesh, and by a remainder that is fitted to higher cutoffs in small cells, changes it by +0.11 eV. The numerical error is about ±0.06 eV, mostly from the basis.", "A gap as narrow as HSE06's screens too strongly, and one step of GW from it is unreliable.", "With the coupling, r²SCAN's least direct gap is 0.25 eV. Its bands are taken not to be inverted, since the states on the gap's two sides don't exchange their weights on the elements.", "The remaining notes are on the crystal's structure and ground state.", "Learned potentials relaxed some other structures of this formula and put them higher, and DFT didn't calculate them, so one may still be lower."], "on_the_method": {"known_error": "We have no test from so narrow a gap in HSE06, and in our tests on six crystals whose gaps in r²SCAN are too narrow to start from, G₀W₀ from HSE06 without spin–orbit coupling was 0.1 to 0.5 eV wider than the measured gap."}}, "run_times": {"this_property": ["G₀W₀@HSE06 quasiparticle energies with their ground state, 4 runs (12 atoms): from 26 s (2 k-points, 746 bands, 105 eV screening cutoff) to 98 s (2 k-points, 2,708 bands, 260 eV screening cutoff) on 16 vCPUs (AMD EPYC), summing to 3.3 min.", "G₀W₀@HSE06 quasiparticle energies with their ground state (12 atoms, 64 k-points, 698 bands, 100 eV screening cutoff): 68 s on 60 vCPUs (Intel Xeon).", "G₀W₀@HSE06 quasiparticle energies with their ground state (12 atoms, 2 k-points, 698 bands, 100 eV screening cutoff): 22 s on 4 vCPUs (AMD EPYC).", "r²SCAN single point with band energies, 2 runs (12 atoms): 10 s (54 k-points, bands at 8 k-points) and 13 s (90 k-points, bands at 15 k-points) on 4 vCPUs (AMD EPYC).", "r²SCAN+SOC single point with band energies, 2 runs (12 atoms, 54 k-points): 11 s (with a search for the band edges over many further k-points) and 12 s (bands at 8 k-points) on 16 vCPUs (AMD EPYC).", "Together these used 2.2 vCPU-hours."]}}